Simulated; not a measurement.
{"formula": "MnGa2I2Cl6", "space_group": "C2/m", "property": "electric field gradients and quadrupole couplings", "method": {"name": "r²SCAN+U+rVV10 (U = 1.7 eV on Mn)", "program": "dft", "known_error": "In our tests on 74 crystals, none a known magnet or with a U, 83 quadrupole couplings lay typically 10% from the measured ones, but small ones can be far off, and in four salts with nearly degenerate d orbitals Fe's Mössbauer splittings were mostly 1.6 to 3 times too large."}, "notes": ["The gradients are for atoms at rest. Vzz is the tensor's principal value of largest size. A coupling is the size of eQVzz/h, for the isotope's tabulated quadrupole moment Q (Stone, IAEA, INDC(NDS)-0833, 2021). A site's number counts its element's sites in the structure's order.", "Spin–orbit coupling is left out, which can move the gradients at and beside I. In our tests it moved some heavy elements' by next to nothing, and Bi's in Bi₂Se₃ by over half.", "The gradients are those of the magnetic state, whose order, uneven filling of the orbitals or slight distortion can give a site a gradient or an asymmetry that the structure's symmetry forbids. Where it makes a site's atoms differ, the largest is given. An NQR line leaves out the hyperfine field of that order, which would split it.", "The remaining notes are on the crystal's structure and ground state.", "In our tests on five chlorides and bromides, the gap in r²SCAN with a U was up to 1.5 eV too narrow.", "With spin–orbit coupling a gap in r²SCAN+U+rVV10 is usually too narrow, so it needn't be nearer the real one than the gap without.", "r²SCAN+U+rVV10 can choose the wrong magnetic order, or give one to a crystal that really has none."], "caution": "The crystal's structure or ground state is in some doubt; see the notes after the results.", "structure": {"cell": {"a": 12.499, "b": 8.796, "c": 5.969, "beta": 93.29}, "sites": [["Mn", "2a", 0, 0, 0], ["Ga", "4i", 0.19, 0, 0.6276], ["I", "4i", 0.3819, 0, 0.7497], ["Cl", "4i", 0.1735, 0, 0.256], ["Cl", "8j", 0.0938, 0.191, 0.7574]], "relaxed_in": "r²SCAN+U+rVV10 (U = 1.7 eV on Mn)", "starting_structure": "a calculated one from the Open Quantum Materials Database"}, "values": {"sites": {"Mn": {"Vzz_1e21_V_per_m2": -1.49, "asymmetry": 0.6, "isotope": "55Mn", "quadrupole_coupling_size_MHz": 11.9, "highest_NQR_line_MHz": 3.36}, "Ga": {"Vzz_1e21_V_per_m2": -4.87, "asymmetry": 0.44, "isotope": "69Ga", "quadrupole_coupling_size_MHz": 20.2, "highest_NQR_line_MHz": 10.4}, "I": {"Vzz_1e21_V_per_m2": 74.6, "asymmetry": 0.05, "isotope": "127I", "quadrupole_coupling_size_MHz": 1240, "highest_NQR_line_MHz": 372}, "Cl1": {"Vzz_1e21_V_per_m2": 16.9, "asymmetry": 0.31, "Vzz_axis": "towards a neighbouring Ga", "isotope": "35Cl", "quadrupole_coupling_size_MHz": 33.4, "highest_NQR_line_MHz": 16.9}, "Cl2": {"Vzz_1e21_V_per_m2": 13.8, "asymmetry": 0.78, "Vzz_axis": "towards a neighbouring Ga", "isotope": "35Cl", "quadrupole_coupling_size_MHz": 27.3, "highest_NQR_line_MHz": 15.0}}}, "ground_state": {"method": "r²SCAN+U+rVV10", "program": "dft", "energy_above_hull_meV_per_atom": 5, "magnetic_order": "ferromagnetic", "kind_of_order_is_decided_in_this_method": false}, "notes_on_the_results": {"notes": ["By Löwdin's projections, Cl1's p orbital along the axis of Vzz holds 1.63 electrons, and the two across it 1.91 each on average; Cl2's p orbital along the axis of Vzz holds 1.65 electrons, and the two across it 1.89 each on average. These counts move charge from anions to cations, so they compare only between sites with like neighbours, and to about 0.03 electron. In our tests such counts followed large changes of a gradient, but not always those of about 10%.", "The remaining notes are on the crystal's structure and ground state.", "The magnetic order is undecided, since the lowest states are too close to rank with confidence.", "The gap depends on the order: in r²SCAN+U+rVV10 and on the same k-points, another state, with opposed spins and no net moment, has a gap that is 0.09 eV wider."]}, "run_times": {"this_property": ["r²SCAN+U+rVV10 single point with electric field gradients (11 atoms, 144 k-points, spin-polarised): 30 s on 16 vCPUs (Intel Xeon).", "r²SCAN+U+rVV10 single point (11 atoms, 144 k-points, spin-polarised): 33 s on 16 vCPUs (Intel Xeon).", "Together these used 17 vCPU-minutes."]}}